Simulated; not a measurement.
{"formula": "Rh2IrPt6", "space_group": "P-1", "property": "electric field gradients and quadrupole couplings", "method": {"name": "r²SCAN", "program": "dft", "known_error": "These runs use the DFT code's usual PAW data, as the ground state did."}, "notes": ["The gradients are for atoms at rest. Vzz is the tensor's principal value of largest size. A coupling is the size of eQVzz/h, for the isotope's tabulated quadrupole moment Q (Stone, IAEA, INDC(NDS)-0833, 2021). A site's number counts its element's sites in the structure's order.", "Spin–orbit coupling is left out, which can move the gradients at and beside Ir and Pt. In our tests it moved some heavy elements' by next to nothing, and Bi's in Bi₂Se₃ by over half.", "The gradients are those of the magnetic state, whose order, uneven filling of the orbitals or slight distortion can give a site a gradient or an asymmetry that the structure's symmetry forbids. Where it makes a site's atoms differ, the largest is given. An NQR line leaves out the hyperfine field of that order, which would split it.", "The remaining notes are on the crystal's structure and ground state.", "The magnetic orders were compared without spin–orbit coupling, which is strong on Rh, and can change which is lowest.", "r²SCAN can give a metal moments that are too large, or that the real one lacks, and can choose the wrong order."], "caution": "Some of these results are doubtful; see the notes after them.", "structure": {"cell": {"a": 4.787, "b": 4.783, "c": 6.172, "alpha": 75.05, "beta": 82.6, "gamma": 80.37}, "sites": [["Rh", "2i", 0.3323, 0.6668, 0.3335], ["Ir", "1a", 0, 0, 0], ["Pt", "2i", 0.1106, 0.5545, 0.7776], ["Pt", "2i", 0.221, 0.1133, 0.5588], ["Pt", "2i", 0.4454, 0.2187, 0.1109]], "relaxed_in": "r²SCAN", "starting_structure": "a calculated one from the Alexandria database"}, "values": {"sites": {"Rh": {"Vzz_1e21_V_per_m2": 0.32, "asymmetry": 0.63}, "Ir": {"Vzz_1e21_V_per_m2": 0.81, "asymmetry": 0.54, "Vzz_axis": "at 40° to its shortest bond (to Pt)", "isotope": "191Ir", "quadrupole_coupling_size_MHz": 15.9, "highest_NQR_line_MHz": 8.35}, "Pt1": {"Vzz_1e21_V_per_m2": 1.27, "asymmetry": 0.24}, "Pt2": {"Vzz_1e21_V_per_m2": 1.35, "asymmetry": 0.88}, "Pt3": {"Vzz_1e21_V_per_m2": 1.15, "asymmetry": 0.76}}}, "ground_state": {"method": "r²SCAN", "program": "dft", "energy_above_hull_meV_per_atom": 34, "magnetic_order": "ferromagnetic"}, "notes_on_the_results": {"notes": ["At Ir, a coarser mesh of k-points changes the gradient by 9%.", "By Löwdin's projections in the DFT code, Ir's d orbitals hold 7.88 electrons, and dxy + dx²−y² − (dxz + dyz)/2 − dz² is +0.02, with z along the axis of Vzz. These counts move charge from anions to cations, so they compare only between sites with like neighbours, and to about 0.03 electron. A positive imbalance makes Vzz more positive, but uneven p orbitals, which aren't counted, often outweigh it.", "The gradient at Pt1, Pt2 and Pt3 is what is left of large parts that cancel.", "The gradient at Ir is less sure than the known error says.", "At Rh, Pt1, Pt2 and Pt3, a coarser mesh of k-points may change the gradient by up to a quarter, or by 0.04 × 10²¹ V/m² where it is small.", "We haven't compared a gradient at Pt1, Pt2 and Pt3 with measurement, so the known error doesn't cover it.", "Where the asymmetry is near 1, Vzz's sign and axis say little."]}, "run_times": {"this_property": ["r²SCAN single point with electric field gradients (9 atoms, 3,060 k-points, spin-polarised): 3.7 min on 60 vCPUs (Intel Xeon).", "r²SCAN single point with electric field gradients on a coarser k-mesh as a check (9 atoms, 1,430 k-points, spin-polarised): 2.3 min on 16 vCPUs (Intel Xeon).", "r²SCAN single point (9 atoms, 840 k-points, spin-polarised): 3.0 min on 16 vCPUs (Intel Xeon).", "Together these used 5.1 vCPU-hours."]}}